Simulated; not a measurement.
{"formula": "Y4IrGe8", "space_group": "Pmm2", "property": "plasma frequency and Fermi velocity", "method": {"name": "r²SCAN", "program": "The DFT code and BoltzTraP2 26.3.1", "known_error": "In our tests on 28 metals, its plasma frequencies missed the measured ones by 13% in the median and were mostly too high, most of all in the magnets Fe and FeSn, at 1.7 and 2.6 times the measured."}, "notes": ["BoltzTraP2 interpolated the bands from 2380 irreducible k-points. The sums over the Fermi surface are at 300 K, without spin–orbit coupling. The plasma frequency is Drude's, unscreened. All electrons are taken to have one mean free path λ, which isn't calculated. Correlations that make electrons heavier are left out."], "structure": {"cell": {"a": 3.997, "b": 4.118, "c": 16.462}, "sites": [["Y", "1a", 0, 0, 0], ["Y", "1b", 0, 0.5, 0.4916], ["Y", "1c", 0.5, 0, 0.2094], ["Y", "1d", 0.5, 0.5, 0.7045], ["Ir", "1a", 0, 0, 0.7854], ["Ge", "1a", 0, 0, 0.3528], ["Ge", "1a", 0, 0, 0.6391], ["Ge", "1b", 0, 0.5, 0.1554], ["Ge", "1b", 0, 0.5, 0.8678], ["Ge", "1c", 0.5, 0, 0.5441], ["Ge", "1c", 0.5, 0, 0.869], ["Ge", "1d", 0.5, 0.5, 0.058], ["Ge", "1d", 0.5, 0.5, 0.3481]], "relaxed_in": "r²SCAN", "starting_structure": "a calculated one from the Alexandria database"}, "values": {"plasma_frequency_eV": 3.74, "rms_fermi_velocity_1e5_m_per_s": 5.62, "resistivity_times_mean_free_path_1e-16_ohm_m2": 21.2, "lowest_plasma_frequency_eV": 1.58, "highest_plasma_frequency_eV": 4.75, "resistivity_times_mean_free_path_along_best_axis_1e-16_ohm_m2": 13.2, "resistivity_times_mean_free_path_along_worst_axis_1e-16_ohm_m2": 88.0}, "ground_state": {"method": "r²SCAN", "program": "dft", "energy_above_hull_meV_per_atom": 76, "magnetic_order": "none"}, "notes_on_the_results": {"notes": ["The plasma frequency is 4.75 eV along a, 4.10 along b and 1.58 along c, with a root mean square of 3.74. On their own k-mesh, these sums have 0.35 states per eV and atom at the Fermi level.", "The resistivity times λ is 13.2 × 10⁻¹⁶ Ω m² along a, 18.4 along b and 88.0 along c, with a harmonic mean of 21.2."]}, "run_times": {"this_property": ["r²SCAN single point with band energies, 10 runs (13 atoms, 160 k-points): from 9 s (bands at 66 k-points) to 1.9 min (bands at 1,190 k-points) on 16 vCPUs, summing to 9.4 min.", "BoltzTraP2, band interpolation and Boltzmann transport, 5 runs (13 atoms, 8 bands): from 4 s (154 irreducible k-points) to 34 s (2,380 irreducible k-points) on 4 vCPUs (Intel Xeon), summing to 57 s.", "Together these used 2.6 vCPU-hours."]}}